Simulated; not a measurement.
{"formula": "MgGa2SiN4", "space_group": "I-42m", "property": "band gap", "method": {"name": "HSE06, without phonons or spin–orbit coupling, but for the values that name the coupling", "program": "dft"}, "notes": ["Coordinates of k are in the reciprocal axes of the conventional cell."], "values": {"band_gap_eV": 4.19, "gap_type": "indirect", "valence_top_at": "zone-boundary point k = (0.5, 0.5, 0)", "conduction_bottom_at": "Γ", "least_direct_gap_eV": 4.38, "least_direct_gap_at": "Γ", "band_gap_with_spin_orbit_eV": 4.19}, "structure": {"cell": {"a": 4.538, "c": 8.505}, "sites": [["Mg", "2a", 0, 0, 0], ["Ga", "4d", 0, 0.5, 0.25], ["Si", "2b", 0, 0, 0.5], ["N", "8i", 0.2212, 0.2212, 0.3793]], "relaxed_in": "r²SCAN", "starting_structure": "a calculated one from the Alexandria database"}, "ground_state": {"method": "r²SCAN", "program": "dft", "energy_above_hull_meV_per_atom": 29, "band_gap_eV": 3.32, "magnetic_order": "none"}, "notes_on_the_results": {"notes": ["Spin–orbit coupling doesn't change the gap in r²SCAN on this structure, and so is taken not to change HSE06's."], "on_the_method": {"known_error": "In our tests on crystals other than halides to which it gave 4 to 6 eV, HSE06 missed 14 measured band gaps by 0.4 eV on average, nearly always too narrow, and 28 edges of absorption by as much, either way."}}, "run_times": {"this_property": ["HSE06 single point with band energies (8 atoms, 75 k-points, bands at 3 k-points): 14 s on 16 vCPUs (Intel Xeon).", "r²SCAN+SOC single point with band energies (8 atoms, 5×5×5 k-mesh, with a search for the band edges): 22 s on 16 vCPUs (AMD EPYC).", "Together these used 9.6 vCPU-minutes.", "Of these, the runs added for a study of the band edges with spin–orbit coupling used 5.9 vCPU-minutes."]}}